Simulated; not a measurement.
{"material": "AlN with Ga on 4.17% of the cation sites and Gd on 4.17% of the cation sites, stress-free", "wanted": "its permittivity, stiffness and piezoelectric constants", "series": ["AlN with 2 X on cation sites and 2 Gd on cation sites, in a cell of 48 formula units, stress-free: the element X changes", "AlN with 2 Ga on cation sites and 2 X on cation sites, in a cell of 48 formula units, stress-free: the element X changes", "AlN with n Ga on cation sites and n Gd on cation sites, in a cell of 48 formula units, stress-free: the number n changes"], "method": "Plane-wave PAW DFT in our DFT code, at 0 K, in a neutral periodic cell of 48 formula units, Al44Ga2Gd2N48, with a smooth cutoff centred at 570 eV (510 in HSE06). Structures were searched with the learned potential PET-MAD, and relaxed on the forces of r²SCAN+rVV10. The cations are in one fixed quasi-random arrangement. The cell's a and c are relaxed, and it keeps its hexagonal shape. The 4f shell of Gd is held in the core. Values in r²SCAN, PBEsol, LDA and HSE06 are each relaxed again in that functional, on its own lattice. Gaps are between the last filled and the first empty level on four k-points that include Γ, after a search for lower electronic states. Optical permittivities and Born charges are by perturbation theory, on k-points that our DFT code refines. The ions' harmonic response, the stiffness and the Berry phases are by finite differences on the k-point (¼, ¼, ¼), and in HSE06 on those four points.", "definitions": "Permittivities are relative and at fixed strain, stiffnesses are at fixed field, and piezoelectric constants are the proper ones. All are those of one domain, with no part from moving walls, hopping defects or a change of phase. Axis 3 is c, from a cation to the anion that it bonds along c, and the tensors are averaged about it. d33f = e33/C33 and e31f = e31 − e33·C13/C33 are a clamped film's, kt² = e33²/(e33² + ε₀·ε33·C33), and the sound speed is the longitudinal one at open circuit. The effective polar frequency is that at which one vibration with all the Born charges' strength would give the ions' part of the permittivity. The shifts are means along axis 3, for a field or a strain along it, and linearity is tested only there. Coordinations are Hoppe's effective ones.", "known_errors": ["Mean errors of r²SCAN+rVV10 against measurements at room temperature, with marks that were set beforehand: undoped wurtzites' stiffness, 5% on 15 values (mark 10%); undoped wurtzites' piezoelectric constants, 17% on 6 values (mark 20%); undoped wurtzites' static permittivity, 8% on 5 values (mark 15%); AlScN's stiffness, 5% on 14 values (mark 10%) and 8% on 6 changes with doping (mark 50%); AlScN's piezoelectric constants e, 10% on 11 values (mark 20%) and 22% on 2 changes with doping (mark 50%); AlScN's piezoelectric constants d, 13% on 7 values (mark 30%); d33 in wurtzite alloys other than AlScN, 57% on 4 values (mark 30%), which misses; their gain in d33, 37% on 6 changes with doping (mark 50%); AlN alloys' coupling, 36% on 7 values (mark 30%) and 65% on 2 changes with doping (mark 50%), which misses; AlN alloys' sound speed, 6% on 5 values (mark 7%) and 20% on 3 changes with doping (mark 50%); AlN alloys' static permittivity, 19% on 8 values (mark 20%); wurtzites' optical permittivity, 12% on 11 values (mark 10%) and 37% on 5 changes with doping (mark 50%), which misses.", "For AlN and its alloys alone, the sizes were off by these amounts: static permittivity −35 to +15% (9 values); constants e −13 to +24% (14 values); constants d −22 to +28% (9 values); coupling −4 to +94% (7 values); stiffness −16 to +14% (19 values); optical permittivity −6 to −3% (3 values).", "Most alloys' measured values are films' or resonators', and laboratories differ by up to about half, so that error may not all be the method's. Strained films, GaN's piezoelectric constants and hosts other than AlN, GaN and ZnO weren't checked against measurements.", "Against denser k-meshes, in three alloys, the semilocal permittivities, stiffnesses and e33 moved by 0.2% at most, and the shears' e by under 2%.", "In 8 polar cells VASP, along our DFT code's patterns of shifts, differed on average by 12.6% in the ions' part of ε33, 1.2% in e33 and 0.3% in C33.", "In 12 nitride alloys, the standard deviation between two or three quasi-random arrangements was 0 to 8% in e33, 1 to 12% in d33f and 0 to 5% in ε33."], "phases": {"wurtzite": {"static_permittivity_33": {"r²SCAN+rVV10": 9.69, "r²SCAN": 9.72, "PBEsol": 10.35, "LDA": 10.08, "HSE06": 9.67}, "static_permittivity_11": {"r²SCAN+rVV10": 8.25, "r²SCAN": 8.27, "PBEsol": 8.76, "LDA": 8.55, "HSE06": 8.18}, "optical_permittivity_33": {"r²SCAN+rVV10": 4.57, "r²SCAN": 4.55, "PBEsol": 4.98, "LDA": 4.88, "HSE06": 4.47}, "optical_permittivity_11": {"r²SCAN+rVV10": 4.41, "r²SCAN": 4.39, "PBEsol": 4.79, "LDA": 4.7, "HSE06": 4.31}, "e33_C_per_m2": {"r²SCAN+rVV10": 1.5, "r²SCAN": 1.45, "PBEsol": 1.57, "LDA": 1.64, "HSE06": 1.52}, "e31_C_per_m2": {"r²SCAN+rVV10": -0.59, "r²SCAN": -0.57, "PBEsol": -0.63, "LDA": -0.65, "HSE06": -0.6}, "e15_C_per_m2": {"r²SCAN+rVV10": -0.35, "r²SCAN": -0.33, "PBEsol": -0.37, "LDA": -0.39, "HSE06": -0.35}, "d33_pm_per_V": {"r²SCAN+rVV10": 5.6, "r²SCAN": 5.4, "PBEsol": 6.6, "LDA": 6.6, "HSE06": 5.8}, "d31_pm_per_V": {"r²SCAN+rVV10": -2.4, "r²SCAN": -2.3, "PBEsol": -2.8, "LDA": -2.8, "HSE06": -2.4}, "d15_pm_per_V": {"r²SCAN+rVV10": -3.2, "r²SCAN": -3.0, "PBEsol": -3.7, "LDA": -3.7, "HSE06": -3.1}, "d33f_pm_per_V": {"r²SCAN+rVV10": 4.15, "r²SCAN": 4.03, "PBEsol": 4.74, "LDA": 4.7, "HSE06": 4.26}, "e31f_C_per_m2": {"r²SCAN+rVV10": -1.06, "r²SCAN": -1.01, "PBEsol": -1.15, "LDA": -1.2, "HSE06": -1.08}, "thickness_coupling_kt2_percent": {"r²SCAN+rVV10": 6.8, "r²SCAN": 6.4, "PBEsol": 7.5, "LDA": 7.9, "HSE06": 7.1}, "C33_GPa": {"r²SCAN+rVV10": 361, "r²SCAN": 360, "PBEsol": 332, "LDA": 348, "HSE06": 357}, "C11_GPa": {"r²SCAN+rVV10": 375, "r²SCAN": 374, "PBEsol": 349, "LDA": 366, "HSE06": 375}, "C12_GPa": {"r²SCAN+rVV10": 140, "r²SCAN": 137, "PBEsol": 135, "LDA": 143, "HSE06": 139}, "C13_GPa": {"r²SCAN+rVV10": 111, "r²SCAN": 109, "PBEsol": 110, "LDA": 117, "HSE06": 113}, "C44_GPa": {"r²SCAN+rVV10": 111, "r²SCAN": 112, "PBEsol": 101, "LDA": 105, "HSE06": 112}, "sound_speed_along_c_km_per_s": {"r²SCAN+rVV10": 10.18, "r²SCAN": 10.16, "PBEsol": 9.84, "LDA": 9.97, "HSE06": 10.14}, "gap_eV": {"r²SCAN+rVV10": 4.37, "r²SCAN": 4.39, "PBEsol": 3.67, "LDA": 3.93, "HSE06": 5.15}, "lattice_constants_A": {"r²SCAN+rVV10": [3.138, 5.019], "r²SCAN": [3.142, 5.026], "PBEsol": [3.146, 5.027], "LDA": [3.121, 4.987], "HSE06": [3.14, 5.014]}, "what_explains_them_in_r²SCAN+rVV10": {"c_over_a": 1.599, "mean_u": 0.3821, "least_and_most_buckling_of_a_column_A": [0.4, 0.64], "volume_per_cation_site_A3": 21.4, "density_g_per_cm3": 3.74, "by_element": {"Al": {"coordination": 4.0, "bond_A": 1.895, "bader_charge_e": 2.5, "born_charge_11_33_e": [2.55, 2.7], "shift_against_N_pm_per_MV_per_cm": 0.22, "shift_against_N_pm_per_percent_of_strain": 0.89}, "Ga": {"coordination": 4.0, "bond_A": 1.95, "bader_charge_e": 1.64, "born_charge_11_33_e": [2.57, 2.61], "shift_against_N_pm_per_MV_per_cm": 0.23, "shift_against_N_pm_per_percent_of_strain": 1.16}, "Gd": {"coordination": 4.0, "bond_A": 2.203, "bader_charge_e": 1.87, "born_charge_11_33_e": [3.12, 3.29], "shift_against_N_pm_per_MV_per_cm": 0.3, "shift_against_N_pm_per_percent_of_strain": 2.41}, "N": {"coordination": 3.9, "bond_A": 1.9, "bader_charge_e": -2.44, "born_charge_11_33_e": [-2.58, -2.72]}}, "effective_polar_frequency_11_33_per_cm": [649, 594], "ions'_part_of_the_permittivity_33": {"linear": 5.12, "between fields of ±1 MV/cm": 5.11}, "with_the_ions_clamped": {"e33_C_per_m2": -0.48, "C33_GPa": 455}, "ions'_part_of_e33_C_per_m2": {"linear": 1.98, "between strains of ±0.5%": 1.98}}}}, "changes": {"from": "AlN, stress-free", "the wurtzite phase's static permittivity along c": {"r²SCAN+rVV10": 0.54, "r²SCAN": 0.55, "PBEsol": 0.56, "LDA": 0.55, "HSE06": 0.52, "methods_agree_on_the_sign": "yes"}, "the wurtzite phase's e33, in C/m²": {"r²SCAN+rVV10": -0.01, "r²SCAN": -0.01, "PBEsol": -0.02, "LDA": 0.0, "HSE06": -0.01, "methods_agree_on_the_sign": "too close to tell"}, "the wurtzite phase's d33 with its plane clamped, in pm/V": {"r²SCAN+rVV10": 0.23, "r²SCAN": 0.22, "PBEsol": 0.26, "LDA": 0.27, "HSE06": 0.24, "methods_agree_on_the_sign": "yes"}, "the wurtzite phase's thickness coupling kt², in %": {"r²SCAN+rVV10": 0.0, "r²SCAN": 0.0, "PBEsol": -0.1, "LDA": 0.0, "HSE06": 0.0, "methods_agree_on_the_sign": "too close to tell"}, "the wurtzite phase's C33, in GPa": {"r²SCAN+rVV10": -23, "r²SCAN": -24, "PBEsol": -22, "LDA": -23, "HSE06": -24, "methods_agree_on_the_sign": "yes"}}, "r²SCAN+rVV10_structure_of_the_wurtzite_phase": {"cell_A": [[9.414, 0.0, 0.0], [0.0, 10.87, 0.0], [0.0, 0.0, 10.037]], "fractional_positions": {"Al": "0.0001 0.0012 0.9996; 0.1660 0.2487 0.9998; 0.0021 0.1660 0.2505; 0.1603 0.4146 0.2446; 0.9970 0.9999 0.5005; 0.1605 0.2465 0.4996; 0.9999 0.1664 0.7495; 0.1635 0.4158 0.7579; 0.9981 0.5007 0.0002; 0.1644 0.7514 0.0008; 0.0041 0.6686 0.2495; 0.1651 0.9184 0.2483; 0.9951 0.4983 0.4992; 0.1645 0.7572 0.4993; 0.0020 0.6659 0.7499; 0.1655 0.9172 0.7510; 0.3321 0.0012 0.0000; 0.4997 0.2460 0.0009; 0.3305 0.1673 0.2494; 0.5056 0.4052 0.2441; 0.5067 0.2440 0.4976; 0.3321 0.1668 0.7499; 0.3324 0.5007 0.0027; 0.4958 0.7551 0.9946; 0.3285 0.6767 0.2451; 0.4958 0.9232 0.2482; 0.4999 0.7585 0.5085; 0.3304 0.6696 0.7580; 0.5001 0.9200 0.7515; 0.6676 0.0005 0.9996; 0.8346 0.2488 0.0000; 0.6687 0.1638 0.2493; 0.8359 0.4093 0.2497; 0.6706 0.9991 0.4998; 0.8337 0.2488 0.4989; 0.6680 0.1655 0.7498; 0.8361 0.4142 0.7504; 0.6690 0.4938 0.9950; 0.8388 0.7531 0.9947; 0.8388 0.9207 0.2486; 0.6727 0.4953 0.5077; 0.8353 0.7500 0.5086; 0.6667 0.6671 0.7505; 0.8341 0.9183 0.7509", "Ga": "0.3323 0.0015 0.4996; 0.4993 0.4132 0.7573", "Gd": "0.3348 0.5005 0.4923; 0.6653 0.6654 0.2468", "N": "0.0023 0.0037 0.1890; 0.1661 0.2494 0.1883; 0.9971 0.1630 0.4407; 0.1416 0.4041 0.4300; 0.0000 0.0003 0.6905; 0.1661 0.2511 0.6910; 0.0003 0.1665 0.9390; 0.1646 0.4159 0.9475; 0.9963 0.5021 0.1893; 0.1635 0.7527 0.1888; 0.0001 0.6663 0.4419; 0.1598 0.9200 0.4381; 0.0006 0.4995 0.6903; 0.1666 0.7513 0.6901; 0.0020 0.6655 0.9381; 0.1660 0.9171 0.9408; 0.3293 0.0037 0.1906; 0.4989 0.2409 0.1891; 0.3325 0.1729 0.4394; 0.5276 0.4026 0.4309; 0.3320 0.0004 0.6948; 0.5003 0.2446 0.6882; 0.3323 0.1669 0.9394; 0.4980 0.4134 0.9501; 0.3352 0.5012 0.2002; 0.4785 0.7662 0.1781; 0.3346 0.6952 0.4319; 0.5062 0.9197 0.4391; 0.3281 0.5025 0.7142; 0.4970 0.7522 0.6986; 0.3305 0.6679 0.9454; 0.5000 0.9214 0.9392; 0.6682 0.9985 0.1897; 0.8365 0.2450 0.1904; 0.6714 0.1619 0.4393; 0.8333 0.4156 0.4407; 0.6677 0.9994 0.6900; 0.8336 0.2490 0.6894; 0.6676 0.1669 0.9400; 0.8366 0.4140 0.9380; 0.6705 0.4739 0.1784; 0.8564 0.7625 0.1806; 0.6649 0.6658 0.4707; 0.8340 0.9133 0.4406; 0.6700 0.4987 0.6969; 0.8358 0.7512 0.6974; 0.6666 0.6664 0.9466; 0.8338 0.9194 0.9389"}}, "run_times": ["one phase's search with PET-MAD, and its r²SCAN+rVV10 relaxations in our DFT code, 2 runs (96 atoms): 122 to 342 s each on 8 vCPUs (Intel Xeon).", "r²SCAN+rVV10 relaxations and responses to fields and strains, for 1 phase, in our DFT code (96 atoms): 1,092 s on 16 vCPUs (Intel Xeon).", "the phases relaxed again in r²SCAN, in our DFT code, with steps from PET-MAD (96 atoms): 57 s on 8 vCPUs (AMD EPYC).", "r²SCAN relaxations and responses to fields and strains, for 1 phase, in our DFT code (96 atoms): 746 s on 16 vCPUs (Intel Xeon).", "the phases relaxed again in PBEsol, in our DFT code, with steps from PET-MAD (96 atoms): 37 s on 8 vCPUs (AMD EPYC).", "PBEsol relaxations and responses to fields and strains, for 1 phase, in our DFT code (96 atoms): 332 s on 16 vCPUs (Intel Xeon).", "the phases relaxed again in LDA, in our DFT code, with steps from PET-MAD (96 atoms): 34 s on 8 vCPUs (Intel Xeon).", "LDA relaxations and responses to fields and strains, for 1 phase, in our DFT code (96 atoms): 337 s on 16 vCPUs (AMD EPYC).", "HSE06 relaxations and responses to fields and strains, for 1 phase, in our DFT code (96 atoms): 9,661 s on 16 vCPUs (Intel Xeon)."]}